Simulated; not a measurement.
{"title": "V dissolved in IrO₂", "series": ["Guests in IrO₂, between the sites", "Guests in IrO₂, on the Ir site", "V in conducting borides, oxides and phosphides, between the sites", "V in conducting borides, oxides and phosphides, on a metal's site"], "method": "Plane-wave PAW DFT in our DFT code, in a neutral periodic cell of the ideal crystal, of fixed size, at 0 K, with no zero-point energy or spin–orbit coupling. The learned potential PET-MAD-S 1.6 proposed starting structures, and gives none of the values. r²SCAN relaxed them with quicker settings: a 2×2×2 k-mesh, a smearing of 0.2 eV, coarser grids, larger cores for a host's late metals, and plane waves that fade out around 390 eV. r²SCAN's energies are single points at those structures, on a 5×5×5 mesh (interpolated from a coarser one) with that cutoff at 570 eV and a search for lower electronic and magnetic states, and are extrapolated from a smearing of 0.1 eV to none. PBEsol, RPBE and optB86b-vdW gave single points on the coarse mesh, with spin only where r²SCAN has moments and with those structures stretched to each one's own lattice, and take r²SCAN's correction for the mesh.", "definitions": "A solution energy is that of putting one guest atom in the crystal, and is positive where that costs energy. The guest comes from body-centred cubic V. A removed host atom goes to a reservoir at either of two limits. Each is where the host meets that pure element (face-centred cubic Ir; O₂ gas) or, if that comes first, where the other element's vacancies cost nothing. Each method has its own limits, which are named as in r²SCAN. These are outer bounds, which ignore antisites, the host's other compounds and any that the guest would form. A relaxation volume is by how much the defect would swell the crystal at a fixed shape (which the bulk modulus also assumes), from the cell's pressure. The strain energy is roughly what that swelling would take off the solution energy, and hasn't been taken off. A route's highest saddle includes the making of any vacancy, and so is its activation energy in equilibrium, along its easiest direction. Routes and sites that aren't listed aren't compared, and may be lower.", "known_errors": "These solution energies haven't been checked against measurements. Interstitials' barriers in compounds haven't been checked against measurements. In compounds, activation energies were on average 51% off the measured ones, and 9 of 10 were too high. That misses our mark for the values. In tests, a final mesh 1.6 times as dense moved 9 solution energies by 0.03 eV on average (0.9% of their size, and 0.06 eV at most). Cells of twice the size moved 15 solution energies by 0.05 eV on average (1.4% of their size, and 0.19 eV at most). VASP in our DFT code's place moved 9 solution energies by 0.01 eV on average (0.3% of their size, and 0.03 eV at most).", "host": {"name": "IrO₂", "structure": "rutile", "space_group": "P4_2/mnm (136)", "r²SCAN lattice constants, Å": [4.488, 4.488, 3.161], "r²SCAN bulk modulus, GPa": 305, "supercell": "144 sites, at least 12.69 Å from their images", "formation energy, eV per atom": {"r²SCAN": -0.95, "PBEsol": -0.88, "RPBE": -0.61, "optB86b-vdW": -0.95}, "r²SCAN mean Bader charges, e": {"Ir": 1.86, "O": -0.93}, "r²SCAN chemical potentials, in eV from the pure elements'": {"Ir-rich": {"Ir": 0.0, "O": -1.43}, "O-rich": {"Ir": -2.86, "O": 0.0}}}, "sites": {"on the Ir site": {"solution energy, eV": {"against pure Ir": {"r²SCAN": -5.02, "PBEsol": -4.49, "RPBE": -4.61, "optB86b-vdW": -4.61}, "Ir-rich": {"r²SCAN": -5.02, "PBEsol": -4.49, "RPBE": -4.61, "optB86b-vdW": -4.61}, "O-rich": {"r²SCAN": -7.87, "PBEsol": -7.14, "RPBE": -6.44, "optB86b-vdW": -7.45}}, "agreement": "r²SCAN, PBEsol, RPBE and optB86b-vdW put its value against pure Ir from -5.02 to -4.49 eV, a spread of 11% of r²SCAN's value.", "in r²SCAN": {"guest's nearest atoms' distances, Å": {"O": [1.93, 1.93, 1.96, 1.96, 1.96, 1.96]}, "guest's Bader charge, e": 2.14, "guest's Bader volume, Å³": 7.3, "guest's moment, μB": 1.16, "relaxation volume, Å³": -2.3, "those distances in the perfect crystal, Å": {"O": [1.96, 1.96, 1.99, 1.99, 1.99, 1.99]}, "guest's distance from the site, Å": 0.0, "largest move of a host atom, Å": 0.04, "strain energy of the fixed cell, eV": 0.0, "atoms around the guest (x y z from it, Å)": "O 1.36 1.36 0.00; O -1.36 -1.36 0.00; O 0.85 -0.86 1.54; O -0.85 0.86 -1.54; O 0.85 -0.86 -1.54; O -0.85 0.86 1.54; Ir 0.00 0.00 3.13; Ir 0.00 0.00 -3.13; O 3.11 -1.39 0.00; O -3.11 1.39 0.00; O 1.39 -3.11 0.00; O -1.39 3.11 0.00"}}, "added, as an interstitial": {"solution energy, eV": {"r²SCAN": -0.72, "PBEsol": 0.12, "RPBE": -0.03, "optB86b-vdW": -0.08}, "agreement": "r²SCAN, PBEsol, RPBE and optB86b-vdW put it from -0.72 to 0.12 eV, a spread of 117% of r²SCAN's value, and differ on its sign.", "in r²SCAN": {"form": "The guest lies off the sites, 1.72 Å from the nearest.", "guest's nearest atoms' distances, Å": {"O": [1.89, 1.89, 1.94, 1.94], "Ir": [2.45, 2.45]}, "guest's Bader charge, e": 1.75, "guest's Bader volume, Å³": 7.5, "guest's moment, μB": 1.05, "relaxation volume, Å³": 12.3, "atoms around the guest (x y z from it, Å)": "O 0.99 1.50 -0.58; O -0.99 -1.50 -0.58; O -1.38 0.85 1.06; O 1.38 -0.85 1.06; Ir -2.38 0.02 -0.57; Ir 2.38 -0.02 -0.57; Ir 0.04 2.33 1.05; Ir -0.04 -2.33 1.05; O -1.39 0.86 -2.13; O 1.39 -0.86 -2.13; O -0.89 -1.42 2.63; O 0.89 1.42 2.63; Ir 0.00 -2.29 -2.17; Ir 0.00 2.29 -2.17; O -0.84 3.14 -0.56; O 0.85 -3.14 -0.56; O -3.17 -0.85 1.05; O 3.17 0.85 1.05; Ir -2.28 -0.01 2.64; Ir 2.28 0.01 2.64", "strain energy of the fixed cell, eV": 0.09}}}, "compared": {"Ir-rich": {"lowest of these sites": {"r²SCAN": "Ir site", "PBEsol": "Ir site", "RPBE": "Ir site", "optB86b-vdW": "Ir site"}, "each route's highest saddle over the guest on its lowest site, eV": {"as an interstitial": {"r²SCAN": 4.43, "PBEsol": 4.81, "RPBE": 4.81, "optB86b-vdW": 4.71}, "by Ir vacancies": {"r²SCAN": 8.21, "PBEsol": 6.92, "RPBE": 5.69, "optB86b-vdW": 6.92}}, "lowest of these routes": {"r²SCAN": "as an interstitial", "PBEsol": "as an interstitial", "RPBE": "as an interstitial", "optB86b-vdW": "as an interstitial"}}, "O-rich": {"lowest of these sites": {"r²SCAN": "Ir site", "PBEsol": "Ir site", "RPBE": "Ir site", "optB86b-vdW": "Ir site"}, "each route's highest saddle over the guest on its lowest site, or in a pair with a vacancy where that lies lower, eV": {"as an interstitial": {"r²SCAN": 7.29, "PBEsol": 8.18, "RPBE": 7.21, "optB86b-vdW": 8.29}, "by Ir vacancies": {"r²SCAN": 5.36, "PBEsol": 4.98, "RPBE": 4.44, "optB86b-vdW": 4.84}}, "such a pair's depth under the lowest site, with its vacancy paid for and with no clusters, eV": {"on Ir sites": {"r²SCAN": -0.15, "PBEsol": 0.71, "RPBE": 0.58, "optB86b-vdW": 0.75}}, "lowest of these routes": {"r²SCAN": "by Ir vacancies", "PBEsol": "by Ir vacancies", "RPBE": "by Ir vacancies", "optB86b-vdW": "by Ir vacancies"}}}, "run_times": ["r²SCAN relaxation of the perfect supercell, in our DFT code (144 atoms): 59 s on 16 vCPUs (AMD EPYC).", "r²SCAN single points at the full cutoff, on the fine mesh with a search for lower electronic states, and on the coarse mesh, in our DFT code (144 atoms): 539 s on 32 vCPUs (AMD EPYC).", "single points in PBEsol, RPBE, optB86b-vdW, in our DFT code (144 atoms): 159 s on 8 vCPUs (AMD EPYC).", "relaxations of a reference crystal or molecule in each functional, in our DFT code, 8 runs (1 to 6 atoms): 5 to 46 s each on 8 vCPUs (AMD EPYC, AMD EPYC 9755).", "a search for single sites' forms with the learned potential PET-MAD-S 1.6, which only proposes structures (144 atoms): 107 s on 4 vCPUs (Intel Xeon).", "r²SCAN relaxations of one site, in our DFT code (144 atoms): 276 s on 8 vCPUs (AMD EPYC 9755).", "r²SCAN single points at the full cutoff, on the fine mesh with a search for lower electronic states, and on the coarse mesh, in our DFT code, 5 runs (144 to 145 atoms): 47 to 58 s each on one H100.", "single points in PBEsol, RPBE, optB86b-vdW, in our DFT code, 2 runs (144 to 145 atoms): 34 to 123 s each on one H100.", "a search for forms and paths with the learned potential PET-MAD-S 1.6, which only proposes structures (145 atoms): 9,058 s on 8 vCPUs (AMD EPYC).", "a stretch of the search for the lowest path, which is many r²SCAN relaxations and elastic bands, in our DFT code (145 atoms): 933 s on one H100."]}